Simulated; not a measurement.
{"formula": "ZrRh3", "space_group": "Pm-3m", "property": "stiffness", "units": {"bulk modulus": "GPa", "isotropic shear modulus": "GPa", "isotropic Young's modulus": "GPa", "elastic constant C₁₁": "GPa", "elastic constant C₁₂": "GPa", "elastic constant C₁₃": "GPa", "elastic constant C₃₃": "GPa", "elastic constant C₄₄": "GPa", "elastic constant C₆₆": "GPa"}, "notes": ["The starting structure is a measured one from the Crystallography Open Database, with 4 atoms in the primitive cell.", "A method without structure_from relaxed the crystal itself. Its time sums all of its runs on this crystal, with any search of magnetic orders. A method with structure_from starts from that ground state, whose runs its time leaves out, and so does one with relaxed_again_from, which then relaxes the crystal by its own method. Runs on elements and free atoms, which many crystals share, are mostly left out too. Machines differ, so like runs' times can differ severalfold. K-points are counted before symmetry."], "notes_on_several_methods": [{"methods": ["B3LYP", "PBE0", "r²SCAN0", "r²SCANh"], "note": "With unscreened exchange a metal's shear constants may be further off."}, {"methods": ["B3LYP", "HSEsol", "PBE0", "r²SCAN0", "r²SCANh"], "note": "Those differ slightly, which adds to the error of any difference between the runs, and can by itself fail a check."}], "caution": "Some of these results are doubtful; see the notes after them.", "calculated": {"the local density approximation": [{"method": "LDA", "program": "our DFT code", "structure_from": "LDA", "calculation": "small strains", "values": {"bulk modulus": 256, "isotropic shear modulus": 132, "isotropic Young's modulus": 338, "isotropic Poisson's ratio": 0.28, "elastic constant C₁₁": 378, "elastic constant C₁₂": 195, "elastic constant C₁₃": 195, "elastic constant C₃₃": 378, "elastic constant C₄₄": 168, "elastic constant C₆₆": 168}, "vCPU_hours": 0.076, "longest_run": "Our DFT code, LDA relaxation in a fixed cell for the elastic constants (4 atoms, 19×19×19 k-mesh, 1 step): 10 s on 16 vCPUs (Intel Xeon)"}], "GGAs": [{"method": "AM05", "program": "VASP 6.6.1", "structure_from": "AM05", "calculation": "small strains", "values": {"bulk modulus": 239, "isotropic shear modulus": 127, "isotropic Young's modulus": 324, "isotropic Poisson's ratio": 0.274, "elastic constant C₁₁": 356, "elastic constant C₁₂": 181, "elastic constant C₁₃": 181, "elastic constant C₃₃": 356, "elastic constant C₄₄": 164, "elastic constant C₆₆": 164}}, {"method": "BLYP", "program": "our DFT code", "structure_from": "BLYP", "calculation": "small strains", "values": {"bulk modulus": 186, "isotropic shear modulus": 92.8, "isotropic Young's modulus": 239, "isotropic Poisson's ratio": 0.286, "elastic constant C₁₁": 277, "elastic constant C₁₂": 140, "elastic constant C₁₃": 140, "elastic constant C₃₃": 277, "elastic constant C₄₄": 114, "elastic constant C₆₆": 114}, "vCPU_hours": 0.058, "longest_run": "Our DFT code, BLYP relaxation in a fixed cell for the elastic constants (4 atoms, 18×18×18 k-mesh, 1 step): 7 s on 16 vCPUs (AMD EPYC)"}, {"method": "PBE", "program": "our DFT code", "structure_from": "PBE", "calculation": "small strains", "values": {"bulk modulus": 212, "isotropic shear modulus": 113, "isotropic Young's modulus": 287, "isotropic Poisson's ratio": 0.275, "elastic constant C₁₁": 318, "elastic constant C₁₂": 160, "elastic constant C₁₃": 160, "elastic constant C₃₃": 318, "elastic constant C₄₄": 142, "elastic constant C₆₆": 142}, "vCPU_hours": 0.062, "longest_run": "Our DFT code, PBE relaxation in a fixed cell for the elastic constants (4 atoms, 19×19×19 k-mesh, 1 step): 8 s on 16 vCPUs (AMD EPYC)"}, {"method": "PBEsol", "program": "our DFT code", "structure_from": "PBEsol", "calculation": "small strains", "values": {"bulk modulus": 239, "isotropic shear modulus": 126, "isotropic Young's modulus": 321, "isotropic Poisson's ratio": 0.276, "elastic constant C₁₁": 355, "elastic constant C₁₂": 181, "elastic constant C₁₃": 181, "elastic constant C₃₃": 355, "elastic constant C₄₄": 161, "elastic constant C₆₆": 161}, "vCPU_hours": 0.053, "longest_run": "Our DFT code, PBEsol relaxation in a fixed cell for the elastic constants (4 atoms, 19×19×19 k-mesh, 1 step): 6 s on 16 vCPUs (AMD EPYC)"}, {"method": "revPBE", "program": "our DFT code", "structure_from": "revPBE", "calculation": "small strains", "values": {"bulk modulus": 202, "isotropic shear modulus": 108, "isotropic Young's modulus": 275, "isotropic Poisson's ratio": 0.273, "elastic constant C₁₁": 304, "elastic constant C₁₂": 151, "elastic constant C₁₃": 151, "elastic constant C₃₃": 304, "elastic constant C₄₄": 137, "elastic constant C₆₆": 137}, "vCPU_hours": 0.076, "longest_run": "Our DFT code, revPBE relaxation in a fixed cell for the elastic constants (4 atoms, 19×19×19 k-mesh, 1 step): 10 s on 16 vCPUs (Intel Xeon)"}, {"method": "RPBE", "program": "our DFT code", "structure_from": "RPBE", "calculation": "small strains", "values": {"bulk modulus": 198, "isotropic shear modulus": 106, "isotropic Young's modulus": 271, "isotropic Poisson's ratio": 0.272, "elastic constant C₁₁": 298, "elastic constant C₁₂": 148, "elastic constant C₁₃": 148, "elastic constant C₃₃": 298, "elastic constant C₄₄": 134, "elastic constant C₆₆": 134}, "vCPU_hours": 0.067, "longest_run": "Our DFT code, RPBE relaxation in a fixed cell for the elastic constants (4 atoms, 19×19×19 k-mesh, 1 step): 9 s on 16 vCPUs (AMD EPYC)"}], "GGAs with dispersion forces": [{"method": "BEEF-vdW", "program": "VASP 6.6.1", "structure_from": "BEEF-vdW", "calculation": "small strains", "values": {"bulk modulus": 200, "isotropic shear modulus": 107, "isotropic Young's modulus": 272, "isotropic Poisson's ratio": 0.273, "elastic constant C₁₁": 300, "elastic constant C₁₂": 151, "elastic constant C₁₃": 151, "elastic constant C₃₃": 300, "elastic constant C₄₄": 136, "elastic constant C₆₆": 136}}, {"method": "optB86b-vdW", "program": "VASP 6.6.1", "structure_from": "optB86b-vdW", "calculation": "small strains", "values": {"bulk modulus": 228, "isotropic shear modulus": 119, "isotropic Young's modulus": 305, "isotropic Poisson's ratio": 0.277, "elastic constant C₁₁": 339, "elastic constant C₁₂": 172, "elastic constant C₁₃": 172, "elastic constant C₃₃": 339, "elastic constant C₄₄": 152, "elastic constant C₆₆": 152}}, {"method": "optB88-vdW", "program": "VASP 6.6.1", "structure_from": "optB88-vdW", "calculation": "small strains", "values": {"bulk modulus": 216, "isotropic shear modulus": 112, "isotropic Young's modulus": 285, "isotropic Poisson's ratio": 0.28, "elastic constant C₁₁": 322, "elastic constant C₁₂": 163, "elastic constant C₁₃": 163, "elastic constant C₃₃": 322, "elastic constant C₄₄": 140, "elastic constant C₆₆": 140}}, {"method": "PBE+D3", "program": "our DFT code", "structure_from": "PBE+D3", "calculation": "small strains", "values": {"bulk modulus": 232, "isotropic shear modulus": 125, "isotropic Young's modulus": 318, "isotropic Poisson's ratio": 0.271, "elastic constant C₁₁": 347, "elastic constant C₁₂": 174, "elastic constant C₁₃": 174, "elastic constant C₃₃": 347, "elastic constant C₄₄": 160, "elastic constant C₆₆": 160}, "vCPU_hours": 0.067, "longest_run": "Our DFT code, PBE+D3 relaxation in a fixed cell for the elastic constants (4 atoms, 19×19×19 k-mesh, 1 step): 8 s on 16 vCPUs (AMD EPYC)"}, {"method": "rev-vdW-DF2", "program": "VASP 6.6.1", "structure_from": "rev-vdW-DF2", "calculation": "small strains", "values": {"bulk modulus": 225, "isotropic shear modulus": 118, "isotropic Young's modulus": 302, "isotropic Poisson's ratio": 0.276, "elastic constant C₁₁": 336, "elastic constant C₁₂": 170, "elastic constant C₁₃": 170, "elastic constant C₃₃": 336, "elastic constant C₄₄": 150, "elastic constant C₆₆": 150}}, {"method": "revPBE+D3", "program": "our DFT code", "structure_from": "revPBE+D3", "calculation": "small strains", "values": {"bulk modulus": 238, "isotropic shear modulus": 132, "isotropic Young's modulus": 335, "isotropic Poisson's ratio": 0.266, "elastic constant C₁₁": 360, "elastic constant C₁₂": 178, "elastic constant C₁₃": 178, "elastic constant C₃₃": 360, "elastic constant C₄₄": 170, "elastic constant C₆₆": 170}, "vCPU_hours": 0.062, "longest_run": "Our DFT code, revPBE+D3 relaxation in a fixed cell for the elastic constants (4 atoms, 19×19×19 k-mesh, 1 step): 7 s on 16 vCPUs (AMD EPYC)"}, {"method": "rVV10", "program": "VASP 6.6.1", "structure_from": "rVV10", "calculation": "small strains", "values": {"bulk modulus": 204, "isotropic shear modulus": 108, "isotropic Young's modulus": 275, "isotropic Poisson's ratio": 0.276, "elastic constant C₁₁": 304, "elastic constant C₁₂": 154, "elastic constant C₁₃": 154, "elastic constant C₃₃": 304, "elastic constant C₄₄": 137, "elastic constant C₆₆": 137}}, {"method": "vdW-DF-cx", "program": "VASP 6.6.1", "structure_from": "vdW-DF-cx", "calculation": "small strains", "values": {"bulk modulus": 236, "isotropic shear modulus": 125, "isotropic Young's modulus": 318, "isotropic Poisson's ratio": 0.276, "elastic constant C₁₁": 352, "elastic constant C₁₂": 178, "elastic constant C₁₃": 178, "elastic constant C₃₃": 352, "elastic constant C₄₄": 159, "elastic constant C₆₆": 159}}, {"method": "vdW-DF2", "program": "VASP 6.6.1", "structure_from": "vdW-DF2", "calculation": "small strains", "values": {"bulk modulus": 172, "isotropic shear modulus": 87.1, "isotropic Young's modulus": 224, "isotropic Poisson's ratio": 0.283, "elastic constant C₁₁": 256, "elastic constant C₁₂": 130, "elastic constant C₁₃": 130, "elastic constant C₃₃": 256, "elastic constant C₄₄": 109, "elastic constant C₆₆": 109}}, {"method": "vdW-DF3-opt2", "program": "VASP 6.6.1", "structure_from": "vdW-DF3-opt2", "calculation": "small strains", "values": {"bulk modulus": 227, "isotropic shear modulus": 120, "isotropic Young's modulus": 305, "isotropic Poisson's ratio": 0.276, "elastic constant C₁₁": 339, "elastic constant C₁₂": 171, "elastic constant C₁₃": 171, "elastic constant C₃₃": 339, "elastic constant C₄₄": 152, "elastic constant C₆₆": 152}}], "meta-GGAs": [{"method": "LAK", "program": "VASP 6.6.1", "structure_from": "LAK", "calculation": "small strains", "values": {"bulk modulus": 195, "isotropic shear modulus": 103, "isotropic Young's modulus": 264, "isotropic Poisson's ratio": 0.275, "elastic constant C₁₁": 291, "elastic constant C₁₂": 147, "elastic constant C₁₃": 147, "elastic constant C₃₃": 291, "elastic constant C₄₄": 131, "elastic constant C₆₆": 131}}, {"method": "MS2", "program": "VASP 6.6.1", "structure_from": "MS2", "calculation": "small strains", "values": {"bulk modulus": 238, "isotropic shear modulus": 132, "isotropic Young's modulus": 335, "isotropic Poisson's ratio": 0.265, "elastic constant C₁₁": 366, "elastic constant C₁₂": 174, "elastic constant C₁₃": 174, "elastic constant C₃₃": 366, "elastic constant C₄₄": 164, "elastic constant C₆₆": 164}}, {"method": "OFR2", "program": "VASP 6.6.1", "structure_from": "OFR2", "calculation": "small strains", "values": {"bulk modulus": 235, "isotropic shear modulus": 124, "isotropic Young's modulus": 316, "isotropic Poisson's ratio": 0.276, "elastic constant C₁₁": 352, "elastic constant C₁₂": 176, "elastic constant C₁₃": 176, "elastic constant C₃₃": 352, "elastic constant C₄₄": 155, "elastic constant C₆₆": 155}}, {"method": "revTPSS", "program": "VASP 6.6.1", "structure_from": "revTPSS", "calculation": "small strains", "values": {"bulk modulus": 239, "isotropic shear modulus": 130, "isotropic Young's modulus": 330, "isotropic Poisson's ratio": 0.27, "elastic constant C₁₁": 360, "elastic constant C₁₂": 179, "elastic constant C₁₃": 179, "elastic constant C₃₃": 360, "elastic constant C₄₄": 166, "elastic constant C₆₆": 166}}, {"method": "r²SCAN", "program": "our DFT code", "structure_from": "r²SCAN", "calculation": "small strains", "values": {"bulk modulus": 230, "isotropic shear modulus": 121, "isotropic Young's modulus": 308, "isotropic Poisson's ratio": 0.277, "elastic constant C₁₁": 345, "elastic constant C₁₂": 173, "elastic constant C₁₃": 173, "elastic constant C₃₃": 345, "elastic constant C₄₄": 151, "elastic constant C₆₆": 151}, "vCPU_hours": 0.13, "longest_run": "Our DFT code, r²SCAN relaxation in a fixed cell for the elastic constants (4 atoms, 19×19×19 k-mesh, 1 step): 15 s on 16 vCPUs (AMD EPYC)"}, {"method": "r²SCAN", "program": "VASP 6.6.1", "structure_from": "r²SCAN", "calculation": "small strains", "values": {"bulk modulus": 229, "isotropic shear modulus": 120, "isotropic Young's modulus": 307, "isotropic Poisson's ratio": 0.277, "elastic constant C₁₁": 344, "elastic constant C₁₂": 172, "elastic constant C₁₃": 172, "elastic constant C₃₃": 344, "elastic constant C₄₄": 150, "elastic constant C₆₆": 150}}, {"method": "r²SCAN+D3", "program": "our DFT code", "structure_from": "r²SCAN+D3", "calculation": "small strains", "values": {"bulk modulus": 239, "isotropic shear modulus": 126, "isotropic Young's modulus": 322, "isotropic Poisson's ratio": 0.275, "elastic constant C₁₁": 358, "elastic constant C₁₂": 179, "elastic constant C₁₃": 179, "elastic constant C₃₃": 358, "elastic constant C₄₄": 159, "elastic constant C₆₆": 159}, "vCPU_hours": 0.11, "longest_run": "Our DFT code, r²SCAN+D3 relaxation in a fixed cell for the elastic constants (4 atoms, 19×19×19 k-mesh, 1 step): 12 s on 16 vCPUs (AMD EPYC)"}, {"method": "r²SCAN+D4", "program": "our DFT code", "structure_from": "r²SCAN+D4", "calculation": "small strains", "values": {"bulk modulus": 236, "isotropic shear modulus": 124, "isotropic Young's modulus": 316, "isotropic Poisson's ratio": 0.277, "elastic constant C₁₁": 353, "elastic constant C₁₂": 177, "elastic constant C₁₃": 177, "elastic constant C₃₃": 353, "elastic constant C₄₄": 156, "elastic constant C₆₆": 156}, "vCPU_hours": 0.17, "longest_run": "Our DFT code, r²SCAN+D4 relaxation in a fixed cell for the elastic constants (4 atoms, 19×19×19 k-mesh, 1 step): 22 s on 16 vCPUs (Intel Xeon)"}, {"method": "r²SCAN+rVV10", "program": "our DFT code", "structure_from": "r²SCAN+rVV10", "calculation": "small strains", "values": {"bulk modulus": 238, "isotropic shear modulus": 125, "isotropic Young's modulus": 320, "isotropic Poisson's ratio": 0.276, "elastic constant C₁₁": 356, "elastic constant C₁₂": 179, "elastic constant C₁₃": 179, "elastic constant C₃₃": 356, "elastic constant C₄₄": 158, "elastic constant C₆₆": 158}, "vCPU_hours": 0.16, "longest_run": "Our DFT code, r²SCAN+rVV10 relaxation in a fixed cell for the elastic constants (4 atoms, 19×19×19 k-mesh, 1 step): 22 s on 16 vCPUs (AMD EPYC)"}, {"method": "SCAN", "program": "VASP 6.6.1", "structure_from": "SCAN", "calculation": "small strains", "values": {"bulk modulus": 239, "isotropic shear modulus": 128, "isotropic Young's modulus": 326, "isotropic Poisson's ratio": 0.272, "elastic constant C₁₁": 362, "elastic constant C₁₂": 177, "elastic constant C₁₃": 177, "elastic constant C₃₃": 362, "elastic constant C₄₄": 159, "elastic constant C₆₆": 159}}], "hybrid functionals": [{"method": "B3LYP", "program": "our DFT code", "structure_from": "B3LYP", "calculation": "small strains in a hybrid", "notes": ["Our DFT code strained the relaxed crystal in B3LYP. Its stresses are corrected for a coarse k-mesh by runs of r²SCAN."], "caution": "Some of these results are doubtful; see the notes after them.", "values": {"bulk modulus": 211, "isotropic shear modulus": 115, "isotropic Young's modulus": 292, "isotropic Poisson's ratio": 0.269, "elastic constant C₁₁": 331, "elastic constant C₁₂": 152, "elastic constant C₁₃": 152, "elastic constant C₃₃": 331, "elastic constant C₄₄": 136, "elastic constant C₆₆": 136}, "vCPU_hours": 1.1, "longest_run": "Our DFT code, B3LYP single point for the elastic constants (4 atoms, 686 k-points): 53 s on 16 vCPUs (AMD EPYC)", "notes_on_the_results": {"notes": ["With 686 k-points on the coarse mesh in place of 500, the bulk and shear moduli are 212 and 113 GPa, and single strains' stiffnesses move by up to 3%."]}}, {"method": "HSE06", "program": "our DFT code", "structure_from": "HSE06", "calculation": "small strains in HSE06", "notes": ["Our DFT code strained the relaxed crystal in HSE06. Its stresses are corrected for a coarse k-mesh by runs of r²SCAN."], "caution": "Some of these results are doubtful; see the notes after them.", "values": {"bulk modulus": 239, "isotropic shear modulus": 134, "isotropic Young's modulus": 339, "isotropic Poisson's ratio": 0.263, "elastic constant C₁₁": 374, "elastic constant C₁₂": 172, "elastic constant C₁₃": 172, "elastic constant C₃₃": 374, "elastic constant C₄₄": 162, "elastic constant C₆₆": 162}, "vCPU_hours": 1.4, "longest_run": "Our DFT code, HSE06 single point for the elastic constants (4 atoms, 686 k-points): 1.9 min on 16 vCPUs (AMD EPYC)", "notes_on_the_results": {"notes": ["With 686 k-points on the coarse mesh in place of 500, the bulk and shear moduli are 239 and 134 GPa, and single strains' stiffnesses move by up to 1%."]}}, {"method": "HSE06+D3", "program": "our DFT code", "structure_from": "HSE06+D3", "calculation": "small strains in HSE06", "notes": ["Our DFT code strained the relaxed crystal in HSE06+D3. Its stresses are corrected for a coarse k-mesh by runs of r²SCAN+rVV10."], "caution": "Some of these results are doubtful; see the notes after them.", "values": {"bulk modulus": 267, "isotropic shear modulus": 153, "isotropic Young's modulus": 385, "isotropic Poisson's ratio": 0.259, "elastic constant C₁₁": 416, "elastic constant C₁₂": 192, "elastic constant C₁₃": 192, "elastic constant C₃₃": 416, "elastic constant C₄₄": 188, "elastic constant C₆₆": 188}, "vCPU_hours": 1.3, "longest_run": "Our DFT code, HSE06+D3 single point for the elastic constants (4 atoms, 686 k-points): 98 s on 16 vCPUs (Intel Xeon)", "notes_on_the_results": {"notes": ["With 686 k-points on the coarse mesh in place of 500, the bulk and shear moduli are 267 and 152 GPa, and single strains' stiffnesses move by up to 1%."]}}, {"method": "HSEsol", "program": "our DFT code", "structure_from": "HSEsol", "calculation": "small strains in a hybrid", "notes": ["Our DFT code strained the relaxed crystal in HSEsol. Its stresses are corrected for a coarse k-mesh by runs of r²SCAN."], "caution": "Some of these results are doubtful; see the notes after them.", "values": {"bulk modulus": 257, "isotropic shear modulus": 144, "isotropic Young's modulus": 363, "isotropic Poisson's ratio": 0.264, "elastic constant C₁₁": 401, "elastic constant C₁₂": 185, "elastic constant C₁₃": 185, "elastic constant C₃₃": 401, "elastic constant C₄₄": 174, "elastic constant C₆₆": 174}, "vCPU_hours": 1.3, "longest_run": "Our DFT code, HSEsol single point for the elastic constants (4 atoms, 686 k-points): 75 s on 16 vCPUs (Intel Xeon)", "notes_on_the_results": {"notes": ["With 686 k-points on the coarse mesh in place of 500, the bulk and shear moduli are 257 and 143 GPa, and single strains' stiffnesses move by up to 1%."]}}, {"method": "PBE0", "program": "our DFT code", "structure_from": "PBE0", "calculation": "small strains in a hybrid", "notes": ["Our DFT code strained the relaxed crystal in PBE0. Its stresses are corrected for a coarse k-mesh by runs of r²SCAN."], "caution": "Some of these results are doubtful; see the notes after them.", "values": {"bulk modulus": 240, "isotropic shear modulus": 137, "isotropic Young's modulus": 346, "isotropic Poisson's ratio": 0.259, "elastic constant C₁₁": 377, "elastic constant C₁₂": 171, "elastic constant C₁₃": 171, "elastic constant C₃₃": 377, "elastic constant C₄₄": 166, "elastic constant C₆₆": 166}, "vCPU_hours": 2.8, "longest_run": "Our DFT code, PBE0 single point for the elastic constants (4 atoms, 686 k-points): 3.4 min on 16 vCPUs (Intel Xeon)", "notes_on_the_results": {"notes": ["With 686 k-points on the coarse mesh in place of 500, the bulk and shear moduli are 240 and 136 GPa, and single strains' stiffnesses move by up to 3%."]}}, {"method": "r²SCAN0", "program": "our DFT code", "structure_from": "r²SCAN0", "calculation": "small strains in a hybrid", "notes": ["Our DFT code strained the relaxed crystal in r²SCAN0. Its stresses are corrected for a coarse k-mesh by runs of r²SCAN."], "caution": "Some of these results are doubtful; see the notes after them.", "values": {"bulk modulus": 250, "isotropic shear modulus": 142, "isotropic Young's modulus": 358, "isotropic Poisson's ratio": 0.262, "elastic constant C₁₁": 392, "elastic constant C₁₂": 180, "elastic constant C₁₃": 180, "elastic constant C₃₃": 392, "elastic constant C₄₄": 172, "elastic constant C₆₆": 172}, "vCPU_hours": 2.1, "longest_run": "Our DFT code, r²SCAN0 relaxation in a fixed cell for the elastic constants (4 atoms, 500 k-points, 1 step): 3.1 min on 16 vCPUs (AMD EPYC)", "notes_on_the_results": {"notes": ["With 686 k-points on the coarse mesh in place of 500, the bulk and shear moduli are 251 and 140 GPa, and single strains' stiffnesses move by up to 3%."]}}, {"method": "r²SCANh", "program": "our DFT code", "structure_from": "r²SCANh", "calculation": "small strains in a hybrid", "notes": ["Our DFT code strained the relaxed crystal in r²SCANh. Its stresses are corrected for a coarse k-mesh by runs of r²SCAN."], "caution": "Some of these results are doubtful; see the notes after them.", "values": {"bulk modulus": 239, "isotropic shear modulus": 132, "isotropic Young's modulus": 335, "isotropic Poisson's ratio": 0.267, "elastic constant C₁₁": 370, "elastic constant C₁₂": 174, "elastic constant C₁₃": 174, "elastic constant C₃₃": 370, "elastic constant C₄₄": 161, "elastic constant C₆₆": 161}, "vCPU_hours": 1.4, "longest_run": "Our DFT code, r²SCANh relaxation in a fixed cell for the elastic constants (4 atoms, 500 k-points, 1 step): 87 s on 16 vCPUs (Intel Xeon)", "notes_on_the_results": {"notes": ["With 686 k-points on the coarse mesh in place of 500, the bulk and shear moduli are 239 and 131 GPa, and single strains' stiffnesses move by up to 2%."]}}]}, "notes_on_the_results": {"notes_on_several_methods": [{"methods": ["B3LYP", "HSE06", "HSE06+D3", "HSEsol", "PBE0", "r²SCAN0", "r²SCANh"], "note": "r²SCAN has next to no gap there, so that correction is rough."}]}}